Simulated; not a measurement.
{"formula": "ZnF2", "space_group": "P4_2/mnm", "property": "point defect", "of": {"defect": "Al on Zn's site"}, "method": {"name": "r²SCAN supercell at one k-point, searched from several starting structures in PBEsol, corrected for its size, and set against HSE06's band edges", "program": "VASP 6.6.1, with our DFT code for the band edges and the permittivity, and pydefect 0.10.1 for the correction", "known_error": "Twenty donors' levels were 0.15 eV from measured ones on average, but the seven deeper than 0.1 eV were 0.4 off and the worst 1.4; formation energies were 0.5 eV off for Schottky and Frenkel pairs, nearly all in halides, and a like calculation of neutral oxygen vacancies was 0.8 eV off."}, "notes": ["Charges from +1 to −1 were calculated, in a supercell of 78 atoms whose images lie 9.9 Å apart. There, at one mean-value k-point, away from Γ, VASP relaxed ten defect structures with PBEsol, and then, with r²SCAN, the best at each charge that the defect held. A relaxation stops, often at its first step in the second functional, once it is predicted to gain under 4 meV more in the first or 8 meV in the second, and that gain is counted. One that runs out of steps may have up to 50 meV left. The size correction (after Kumagai and Oba) uses a static permittivity of 6.4 to 8.1 by axis.", "The remaining notes are on the crystal's structure and ground state.", "The gap of a halide in r²SCAN is typically 25 to 35% too narrow, by our tests."], "caution": "Some of these results are doubtful; see the notes after them.", "values": {"host_band_gap_eV": 6.15, "stable_charges": [1, 0], "transition_levels": [{"charges": "+1/0", "above_valence_band_eV": 6.04, "below_conduction_band_eV": 0.11, "kind": "shallow donor"}], "formation_energy_with_fermi_level_at_valence_band_top_eV": {"+1": -4.37, "0": 1.68}, "formation_energy_with_fermi_level_in_mid_gap_eV": -1.29, "growth_for_these_energies": {"favours_the_defect": "most", "chemical_potentials_from_elements_at_0_K_eV": {"Al": -3.82, "Zn": 0.0}, "in_equilibrium_with": ["elemental Zn", "solid AlF₃ from the Materials Project"]}}, "structure": {"cell": {"a": 4.703, "c": 3.127}, "sites": [["Zn", "2a", 0, 0, 0], ["F", "4f", 0.3032, 0.3032, 0]], "relaxed_in": "r²SCAN", "starting_structure": "a measured one from the Crystallography Open Database"}, "ground_state": {"method": "r²SCAN", "program": "our DFT code", "energy_above_hull_meV_per_atom": 0, "magnetic_order": "none"}, "notes_on_the_results": {"notes": ["Aligned by the mean electrostatic potential, HSE06's valence-band top lies 1.40 eV below r²SCAN's, and its conduction-band bottom 0.54 eV above r²SCAN's, whose gap is 4.22 eV with the supercell's settings. Unless it is said below, a deep level stays put while those edges move, so its depth changes by that edge's shift.", "The level (+1/0) is shallow: no deeper state of its electron was found by a search that began in PBEsol, and a hydrogen-like model with a calculated band mass of 0.45 free-electron masses binds it by roughly 0.11 eV.", "At a charge of +1, it has 6 F at 1.83 Å, where Zn had 6 F at 2.03 Å.", "At a charge of −1 the extra electrons spread widely from each of the search's usual starting structures that settled in PBEsol, whose conduction band lies too low. So four distorted starting structures were relaxed again at a k-point where that band lies 0.82 eV higher. None gave a settled structure with those electrons localised in the gap. A DX centre isn't ruled out.", "F₂ is taken as no richer than at 1000 K and 1 bar, and all else is at 0 K. With the Fermi level less than 4.37 eV above the valence-band top its energy is below zero, so it would form until it had pushed the Fermi level back.", "Only the nearest neighbours are listed, so longer bonds may be left out. HSE06 often makes so wide a gap too narrow, by a few tenths of an eV or, in the widest, by over 2 eV, so levels may lie further from one edge or both than is given, and one just inside the true gap may be missed. The edges' error also passes into the formation energies of charged states, and of those with a shallow or localised carrier."]}, "run_times": {"this_property": ["Our DFT code, r²SCAN single point (6 atoms, 128 k-points): 5 s on 4 vCPUs (AMD EPYC).", "Our DFT code, HSE06 single point with band energies (6 atoms, 64 k-points, bands at 2 k-points): 11 s on 16 vCPUs (AMD EPYC).", "Our DFT code, r²SCAN single point with band energies (6 atoms, 250 k-points, bands at 4 k-points): 6 s on 4 vCPUs (AMD EPYC).", "Our DFT code, r²SCAN DFPT Γ-point phonons, permittivity and Born charges with their ground state (6 atoms, 128 k-points, further k-points of its own for the field's response): 23 s on 4 vCPUs (AMD EPYC).", "pydefect, finite-size charge corrections, 12 runs: 2 to 3 s each on 4 vCPUs (AMD EPYC), summing to 26 s.", "Its runs, timed or not, include those on the perfect crystal, and any on an element, but not those behind its hull of competing phases."]}}